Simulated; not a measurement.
{"material": "amorphous SiO₂/largely crystalline HfO₂ with an oxide layer of 50% Sm and 50% Ti", "family": "dipole layers between amorphous silica and largely crystalline hafnia", "design": {"dopant": "Ti", "codopant": "Sm", "share": 50}, "added_cations_1e14_per_cm2": {"Sm": 3.63, "Ti": 3.63}, "method": "Learned potentials made this structure. NEP89 quenched the two films, and PET-MAD relaxed them, and then, with every mass set to 25 u, melted the middle of the stack at 5000 K, held it at 3200 K for 4.5 ps, cooled it to 1400 K in 9 ps and then to 100 K, and relaxed it. r²SCAN in our DFT code at 500 eV (PAW, Γ point, dipole correction) then relaxed it for up to 12 steps, towards 0.12 eV/Å. Atoms tagged 0 stayed where the potentials put them, and those tagged 2 moved as one body. The undoped stacks' and crystalline oxides' values were calculated beforehand in our DFT code, with the same PAW files. A threshold shift is the vacuum step of a blank, which is the same stack with a layer of HfO₂, less this stack's. The learned potential is poor for open 4f shells, so it melted Y in place of Sm, and only the DFT relaxation tells the two apart. There Sm is trivalent, with its 4f electrons held in the core, so their levels are left out of the gap.", "check_against_measurements": "This method missed its check: for six elements, differences between mean shifts were 0.32 V off, where 0.25 was allowed and predicting no change gives 0.44. That supports a large change's direction, and not its size. The other quantities are unchecked. No measured shift was compared for Sm. Measured with Ti alone, in other stacks: about +0.25 V for 1 nm of its oxide (Maeng et al., Applied Physics Letters 96, 082905, 2010).", "limits": "There is no silicon channel, gate metal or fixed charge, and the layer was put at the interface by hand. The potentials have no explicit long-range electrostatics. PET-MAD's energies favour large dipoles more than r²SCAN's do, so it probably exaggerates differences between layers. The slab's free faces can set its gap. The melt's height is fixed by an assumed volume for each oxide, which the added thickness mostly repeats.", "note": "This is one small glass. Its step scatters from glass to glass by 0.6 to 1.2 V, depending on the layer, so only the mean of many is a prediction. A state's shares are as our DFT code divides it among the atoms, and another division would give other shares.", "caution": "Some of these results are doubtful; see the notes after them.", "zero_of_the_shifts": "The blank only adds HfO₂ to HfO₂, which should shift nothing, yet its vacuum step lies 0.26 ± 0.05 V from that of the stack with no layer, for an unknown cause. So the zero of these shifts is unsure by about that much, and those from the blank were mostly more negative than the measured ones. This layer's mean shift is negative from the blank and positive from the stack with no layer, so the calculation doesn't show which way it moves a threshold.", "threshold_shift_of_all_cells_V": {"mean": -0.202, "standard_error": 0.065, "cells": 126, "mean_from_the_stack_with_no_layer": 0.062}, "r2SCAN": {"vacuum_step_hafnia_less_silica_eV": -1.763, "slab_gap_eV": 2.973, "highest_filled_state_shares": {"O": 0.94, "Si": 0.0, "Hf": 0.06, "Sm": 0.0, "Ti": 0.0}, "lowest_empty_state_shares": {"O": 0.22, "Si": 0.0, "Hf": 0.04, "Sm": 0.0, "Ti": 0.73}, "threshold_shift_V": 0.103, "largest_force_left_eV_per_angstrom": 0.113, "dopants": {"Sm": {"effective_coordination_number": 4.85, "oxygen_bond_angstrom": 2.311, "share_of_its_oxygens_on_Si": 0.61, "share_of_its_oxygens_on_Hf": 0.56}, "Ti": {"effective_coordination_number": 4.62, "oxygen_bond_angstrom": 1.881, "share_of_its_oxygens_on_Si": 0.35, "share_of_its_oxygens_on_Hf": 0.53}}, "Si_O_Si_bridges": 39, "oxygens_on_one_Si": 18, "O_O_bonds": 0}, "structure_from_the_learned_potentials": {"cell_angstrom": [10.5, 10.5, 29.0], "elements": "O O O O O O Si O O O O Si O Si O O O O O O Si Si O O O Si O O Si Si O O Si O O O Si Si O O O Si O Si O Si O O O O O Si Si Si O O Si Si O Si O Si O Si O O O Si O O O Si O Hf Hf O O Hf O Hf Hf O O Hf O O Hf O O O O O Hf Hf Hf O O O O O O Hf O Hf O O O Hf O Hf O Hf Hf Hf O O Hf O O O O O O Hf O O O O O O O O Hf O O O Hf Hf O O Hf Hf O O Sm O Ti O O O Ti Sm O Ti O O Sm O O O O O Sm O O Ti", "tags": "0111001010010010101010111001010000101100101101000110011100100100110111011222112211222222211111112221222212221112211111212111122211211221212221111111111111111111111111", "positions_angstrom": [[5.513, 0.102, 5.527], [9.544, 0.554, 9.708], [9.565, 0.786, 15.644], [6.274, 7.247, 10.487], [1.048, 9.253, 6.29], [4.401, 6.578, 8.415], [4.333, 3.486, 9.651], [0.268, 1.223, 5.485], [3.839, 3.778, 13.468], [9.171, 1.807, 7.472], [7.974, 6.078, 5.357], [3.216, 4.296, 12.091], [6.774, 4.021, 6.336], [9.333, 6.546, 8.099], [0.803, 8.224, 13.253], [2.059, 8.61, 8.604], [8.151, 9.071, 10.913], [5.366, 3.629, 8.417], [9.186, 6.416, 9.683], [2.837, 3.448, 8.977], [5.103, 7.694, 9.38], [8.251, 4.642, 6.136], [10.242, 5.781, 12.256], [5.976, 2.307, 13.159], [2.37, 5.674, 12.425], [6.03, 10.327, 8.541], [4.247, 4.987, 6.373], [6.444, 0.413, 9.973], [10.263, 1.562, 8.624], [2.341, 8.577, 10.184], [8.074, 7.434, 7.544], [4.642, 2.486, 6.118], [9.298, 1.867, 5.852], [9.106, 3.44, 5.414], [1.943, 3.706, 16.439], [2.879, 0.58, 6.026], [5.6, 9.213, 14.151], [1.109, 6.027, 11.405], [4.71, 0.629, 8.0], [7.489, 8.835, 5.43], [0.676, 5.31, 17.839], [4.408, 0.924, 6.41], [1.363, 7.447, 10.768], [0.659, 4.737, 16.297], [7.22, 0.104, 7.487], [5.0, 2.974, 14.276], [5.75, 8.758, 8.304], [9.016, 5.047, 7.525], [2.831, 7.26, 6.47], [2.116, 3.216, 11.502], [1.934, 9.792, 11.176], [1.318, 0.357, 6.406], [1.547, 7.996, 7.196], [1.583, 3.559, 9.986], [1.688, 0.23, 13.632], [1.091, 5.081, 10.104], [7.268, 7.373, 6.111], [4.265, 6.544, 6.793], [3.982, 9.232, 14.387], [5.257, 3.793, 6.805], [1.049, 0.831, 7.943], [7.075, 8.129, 11.655], [5.643, 7.14, 6.151], [7.098, 10.354, 5.875], [4.223, 4.665, 10.842], [3.936, 8.31, 10.332], [0.276, 7.023, 7.479], [8.898, 0.003, 11.076], [7.19, 3.415, 10.706], [0.258, 2.803, 9.507], [8.124, 0.929, 5.213], [1.037, 9.767, 12.559], [2.581, 1.558, 18.951], [0.515, 1.833, 23.356], [0.516, 7.088, 23.354], [5.768, 2.986, 23.778], [10.38, 0.208, 17.833], [7.719, 4.361, 15.849], [9.269, 8.238, 23.779], [9.266, 9.673, 22.25], [7.753, 8.709, 19.221], [2.162, 9.9, 20.113], [2.261, 8.236, 23.78], [7.515, 7.089, 23.359], [7.515, 0.584, 21.77], [4.015, 0.584, 21.767], [2.266, 4.422, 22.257], [5.766, 8.237, 23.787], [9.266, 5.795, 23.728], [3.821, 6.387, 15.637], [5.403, 1.543, 18.579], [2.094, 4.529, 20.133], [5.905, 0.674, 16.756], [4.013, 10.366, 19.204], [6.689, 1.84, 20.063], [0.675, 5.972, 15.158], [7.519, 3.31, 21.963], [4.016, 5.835, 21.772], [0.519, 5.826, 21.775], [6.349, 0.028, 14.764], [0.517, 3.301, 21.965], [4.015, 7.086, 23.359], [5.763, 0.546, 23.724], [2.265, 9.671, 22.249], [4.052, 10.403, 17.142], [0.516, 8.55, 21.956], [2.268, 5.793, 23.729], [5.767, 4.426, 22.253], [9.855, 3.742, 16.151], [7.575, 5.37, 19.486], [6.528, 6.184, 16.862], [5.765, 9.674, 22.255], [9.269, 4.424, 22.256], [0.623, 0.578, 19.65], [1.93, 7.142, 19.761], [8.19, 1.581, 18.974], [9.288, 2.082, 17.377], [5.967, 10.121, 20.137], [2.264, 2.983, 23.785], [4.145, 8.403, 18.975], [4.016, 3.309, 21.968], [8.49, 6.201, 15.327], [7.405, 2.138, 16.277], [3.782, 6.675, 19.695], [6.495, 7.123, 19.495], [9.265, 0.543, 23.723], [4.017, 8.557, 21.97], [0.515, 0.577, 21.771], [8.941, 8.394, 17.376], [6.81, 9.518, 17.462], [7.515, 5.836, 21.775], [0.272, 2.556, 18.767], [9.642, 6.982, 13.877], [9.266, 2.985, 23.782], [5.764, 5.795, 23.727], [3.969, 5.23, 18.216], [7.516, 1.84, 23.352], [2.084, 3.429, 18.508], [7.515, 8.558, 21.968], [2.264, 0.541, 23.721], [4.015, 1.836, 23.353], [0.284, 6.046, 19.694], [9.048, 7.032, 19.495], [9.325, 9.797, 20.133], [2.753, 0.443, 15.429], [7.999, 4.202, 17.868], [6.373, 1.944, 11.186], [1.286, 9.141, 15.99], [4.656, 2.208, 10.569], [6.156, 3.969, 20.122], [4.857, 5.448, 16.607], [8.302, 5.232, 11.132], [4.447, 1.856, 15.313], [10.046, 9.595, 16.319], [7.983, 1.044, 11.924], [10.048, 10.253, 12.195], [8.057, 1.535, 14.096], [9.321, 4.589, 20.215], [6.036, 8.956, 12.587], [5.628, 4.118, 15.352], [8.194, 3.668, 14.048], [9.007, 8.622, 14.894], [2.366, 7.622, 14.769], [6.268, 7.994, 14.979], [7.93, 7.01, 12.521], [7.608, 7.725, 16.143]]}, "structure_after_r2SCAN": {"cell_angstrom": [10.5, 10.5, 29.0], "elements": "O O O O O O Si O O O O Si O Si O O O O O O Si Si O O O Si O O Si Si O O Si O O O Si Si O O O Si O Si O Si O O O O O Si Si Si O O Si Si O Si O Si O Si O O O Si O O O Si O Hf Hf O O Hf O Hf Hf O O Hf O O Hf O O O O O Hf Hf Hf O O O O O O Hf O Hf O O O Hf O Hf O Hf Hf Hf O O Hf O O O O O O Hf O O O O O O O O Hf O O O Hf Hf O O Hf Hf O O Sm O Ti O O O Ti Sm O Ti O O Sm O O O O O Sm O O Ti", "tags": "0111001010010010101010111001010000101100101101000110011100100100110111011222112211222222211111112221222212221112211111212111122211211221212221111111111111111111111111", "positions_angstrom": [[5.513, 0.102, 5.527], [9.591, 0.501, 9.639], [9.934, 0.952, 15.427], [6.342, 7.261, 10.426], [1.048, 9.253, 6.29], [4.401, 6.578, 8.415], [4.339, 3.44, 9.633], [0.268, 1.223, 5.485], [3.92, 3.768, 13.407], [9.171, 1.807, 7.472], [7.974, 6.078, 5.357], [3.275, 4.312, 12.049], [6.774, 4.021, 6.336], [9.333, 6.546, 8.099], [0.865, 8.461, 13.133], [2.059, 8.61, 8.604], [8.408, 9.012, 10.888], [5.366, 3.629, 8.417], [9.205, 6.391, 9.685], [2.837, 3.448, 8.977], [5.126, 7.695, 9.372], [8.251, 4.642, 6.136], [10.411, 5.835, 12.222], [6.156, 2.423, 12.993], [2.515, 5.742, 12.329], [6.03, 10.327, 8.541], [4.247, 4.987, 6.373], [6.428, 0.301, 9.992], [10.263, 1.562, 8.624], [2.39, 8.648, 10.163], [8.074, 7.434, 7.544], [4.642, 2.486, 6.118], [9.298, 1.867, 5.852], [9.106, 3.44, 5.414], [2.186, 3.643, 16.01], [2.879, 0.58, 6.026], [5.812, 9.366, 13.937], [1.23, 6.07, 11.327], [4.71, 0.629, 8.0], [7.489, 8.835, 5.43], [1.072, 5.264, 17.498], [4.408, 0.924, 6.41], [1.432, 7.526, 10.78], [0.962, 4.776, 15.916], [7.22, 0.104, 7.487], [5.207, 3.067, 14.11], [5.75, 8.758, 8.304], [9.016, 5.047, 7.525], [2.831, 7.26, 6.47], [2.109, 3.281, 11.499], [1.972, 9.923, 11.074], [1.318, 0.357, 6.406], [1.547, 7.996, 7.196], [1.582, 3.584, 9.968], [1.87, 0.398, 13.562], [1.167, 5.133, 10.024], [7.268, 7.373, 6.111], [4.265, 6.544, 6.793], [4.216, 9.476, 14.145], [5.257, 3.793, 6.805], [1.049, 0.831, 7.943], [7.234, 8.108, 11.539], [5.643, 7.14, 6.151], [7.098, 10.354, 5.875], [4.305, 4.618, 10.814], [3.974, 8.334, 10.333], [0.276, 7.023, 7.479], [8.994, 0.004, 11.025], [7.201, 3.304, 10.489], [0.246, 2.81, 9.53], [8.124, 0.929, 5.213], [1.144, 9.993, 12.49], [2.87, 1.546, 18.307], [0.905, 1.852, 22.998], [0.906, 7.106, 22.996], [6.158, 3.005, 23.42], [10.631, 0.311, 17.585], [8.014, 4.534, 15.524], [9.66, 8.256, 23.421], [9.657, 9.691, 21.892], [8.111, 8.766, 18.963], [2.553, 9.99, 19.748], [2.651, 8.254, 23.422], [7.905, 7.108, 23.001], [7.905, 0.602, 21.412], [4.405, 0.602, 21.41], [2.656, 4.44, 21.9], [6.156, 8.256, 23.429], [9.656, 5.814, 23.37], [4.097, 6.461, 15.322], [5.707, 1.555, 18.309], [2.498, 4.518, 19.787], [6.221, 0.792, 16.434], [4.382, 10.314, 18.822], [7.004, 1.865, 19.767], [0.95, 6.075, 14.905], [7.909, 3.328, 21.605], [4.406, 5.853, 21.414], [0.909, 5.845, 21.417], [6.649, 0.157, 14.491], [0.907, 3.319, 21.607], [4.405, 7.104, 23.001], [6.153, 0.564, 23.366], [2.655, 9.689, 21.891], [4.43, 10.378, 16.801], [0.906, 8.569, 21.598], [2.659, 5.812, 23.371], [6.157, 4.445, 21.895], [10.122, 3.837, 15.738], [7.951, 5.424, 19.151], [6.797, 6.238, 16.603], [6.155, 9.693, 21.897], [9.66, 4.443, 21.899], [0.996, 0.68, 19.298], [2.291, 7.15, 19.431], [8.479, 1.666, 18.659], [9.586, 2.259, 17.106], [6.354, 10.084, 19.78], [2.654, 3.001, 23.428], [4.506, 8.351, 18.601], [4.406, 3.327, 21.61], [8.785, 6.382, 15.209], [7.7, 2.289, 15.961], [4.119, 6.638, 19.348], [6.872, 7.153, 19.164], [9.655, 0.562, 23.365], [4.407, 8.576, 21.612], [0.905, 0.595, 21.413], [9.262, 8.464, 17.178], [7.149, 9.572, 17.123], [7.905, 5.854, 21.417], [0.622, 2.649, 18.461], [9.823, 7.129, 13.707], [9.656, 3.004, 23.425], [6.154, 5.814, 23.369], [4.221, 5.183, 17.855], [7.906, 1.858, 22.994], [2.451, 3.51, 18.1], [7.905, 8.576, 21.61], [2.654, 0.559, 23.363], [4.405, 1.854, 22.996], [0.642, 6.056, 19.349], [9.431, 7.059, 19.222], [9.689, 9.852, 19.816], [2.797, 0.827, 15.489], [8.408, 4.264, 17.524], [6.372, 1.9, 11.078], [1.51, 9.256, 15.854], [4.624, 2.136, 10.52], [6.527, 4.014, 19.773], [5.145, 5.535, 16.282], [8.398, 5.05, 11.224], [4.76, 1.998, 15.242], [10.277, 9.698, 16.106], [7.984, 1.017, 11.756], [10.153, 10.58, 12.194], [8.462, 1.677, 13.818], [9.699, 4.604, 19.865], [6.219, 9.022, 12.399], [5.924, 4.258, 15.036], [8.426, 3.961, 13.615], [9.125, 8.814, 14.721], [2.663, 7.857, 14.501], [6.427, 8.136, 14.812], [8.044, 7.02, 12.47], [7.792, 7.952, 15.961]]}, "notes_on_the_results": {"known_limit": "Where our DFT code holds a lanthanide's 4f shell in the core, it uses pslibrary's PAW files with an added f projector. That projector was set by agreement with VASP, so a repeat in VASP isn't wholly independent. "}, "run_times": ["melt and quench of 2 cells with the learned potential PET-MAD, 64 runs (166 atoms): 2,433 to 7,972 s each on 4 vCPUs (AMD EPYC, Intel Xeon).", "r²SCAN relaxation in our DFT code, 128 runs (166 atoms): 126 to 1,040 s each on 16 vCPUs (AMD EPYC, Intel Xeon).", "HSE06 single point in our DFT code, 4 runs (166 atoms): 474 to 921 s each on 16 vCPUs (AMD EPYC)."]}